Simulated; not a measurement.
{"formula": "Ni2CrS4", "space_group": "Imma", "property": "electric field gradients and quadrupole couplings", "method": {"name": "r²SCAN", "program": "our DFT code", "known_error": "In our tests on 74 crystals, none a known magnet or with a U, 83 quadrupole couplings lay typically 10% from the measured ones, but small ones can be far off, and in four salts with nearly degenerate d orbitals Fe's Mössbauer splittings were mostly 1.6 to 3 times too large."}, "notes": ["The gradients are for atoms at rest. Vzz is the tensor's principal value of largest size. A coupling is the size of eQVzz/h, for the isotope's tabulated quadrupole moment Q (Stone, IAEA, INDC(NDS)-0833, 2021). A site's number counts its element's sites in the structure's order.", "The gradients are those of the magnetic state, whose order, uneven filling of the orbitals or slight distortion can give a site a gradient or an asymmetry that the structure's symmetry forbids. Where it makes a site's atoms differ, the largest is given. An NQR line leaves out the hyperfine field of that order, which would split it.", "The remaining notes are on the crystal's structure and ground state.", "Without a U, r²SCAN can turn an insulating sulfide or selenide with moments into a metal, as r²SCAN did GaV₄S₈ in our tests, though most such metals had no gap in HSE06 either.", "r²SCAN can give a metal moments that are too large, or that the real one lacks, and can choose the wrong order."], "caution": "Some of these results are doubtful; see the notes after them.", "values": {"sites": {"Ni1": {"Vzz_1e21_V_per_m2": 0.72, "asymmetry": 0.44, "isotope": "61Ni", "quadrupole_coupling_size_MHz": 2.82, "highest_NQR_line_MHz": 1.45}, "Ni2": {"Vzz_1e21_V_per_m2": -1.67, "asymmetry": 0.13, "isotope": "61Ni", "quadrupole_coupling_size_MHz": 6.55, "highest_NQR_line_MHz": 3.28}, "Cr": {"Vzz_1e21_V_per_m2": 1.04, "asymmetry": 0.72, "isotope": "53Cr", "quadrupole_coupling_size_MHz": 3.77, "highest_NQR_line_MHz": 2.04}, "S1": {"Vzz_1e21_V_per_m2": 6.12, "asymmetry": 0.42, "Vzz_axis": "towards a neighbouring Ni", "isotope": "33S", "quadrupole_coupling_size_MHz": 10.3, "highest_NQR_line_MHz": 5.29}, "S2": {"Vzz_1e21_V_per_m2": -6.19, "asymmetry": 0.07, "Vzz_axis": "towards a neighbouring Cr", "isotope": "33S", "quadrupole_coupling_size_MHz": 10.4, "highest_NQR_line_MHz": 5.2}}}, "structure": {"cell": {"a": 6.744, "b": 6.859, "c": 9.64}, "sites": [["Ni", "4a", 0, 0, 0], ["Ni", "4e", 0, 0.25, 0.6256], ["Cr", "4c", 0.25, 0.25, 0.25], ["S", "8h", 0, 0.0099, 0.2403], ["S", "8i", 0.2353, 0.25, 0.0046]], "relaxed_in": "r²SCAN", "starting_structure": "a calculated one from the Alexandria database"}, "ground_state": {"method": "r²SCAN", "program": "our DFT code", "energy_above_hull_meV_per_atom": 20, "magnetic_order": "ferrimagnetic"}, "notes_on_the_results": {"notes": ["By Löwdin's projections, S1's p orbital along the axis of Vzz holds 1.49 electrons, and the two across it 1.59 each on average; S2's p orbital along the axis of Vzz holds 1.62 electrons, and the two across it 1.51 each on average. These counts move charge from anions to cations, so they compare only between sites with like neighbours, and to about 0.03 electron. In our tests an imbalance of under 0.2 electron followed the gradient poorly.", "The gradient at Ni1 and Ni2 is less sure than the known error says. In our repeats of gradients over 0.3 × 10²¹ V/m² that passed our other checks, our DFT code's and VASP's sizes differed by over a quarter at 17 of 48 sites of Ni and 12 of 44 of Ir, against 4% of all others.", "At Ni1, Ni2 and Cr, a coarser mesh of k-points may change the gradient by up to a quarter, or by 0.04 × 10²¹ V/m² where it is small."]}, "run_times": {"this_property": ["Our DFT code, r²SCAN single point with electric field gradients, 2 runs (14 atoms, spin-polarised): 37 s (400 k-points) and 69 s (10×10×10 k-mesh) on 16 vCPUs (AMD EPYC).", "Our DFT code, r²SCAN single point (14 atoms, 400 k-points, spin-polarised): 45 s on 16 vCPUs (AMD EPYC).", "Together these used 40 vCPU-minutes."]}}